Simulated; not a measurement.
{"formula": "Ni3Ga4", "space_group": "Ia-3d", "property": "optical response and colour of a metal", "method": {"name": "r²SCAN", "program": "dft", "known_error": "In our tests on 21 metals, its reflectance near 633 nm missed the measured one by 4 percentage points in the median, but by 19 to 28 in copper, TiN and AuAl₂, and in an earlier test by 38 in VN."}, "notes": ["The spectrum is that of independent particles, without local fields or spin–orbit coupling. The free electrons' damping isn't calculated, but taken as 0.1 eV. The transitions between bands are smeared by 0.1 eV, and their lifetimes, which would smooth peaks and dips, are left out.", "A reflectance is a flat surface's at normal incidence, and the colour is that of its mirror reflection in daylight. They and ε are means over polarisations. The film is free-standing and has that mean ε, and the sunlight is AM1.5G. The sphere is far smaller than the wavelength, and a value for a range is a mean over photon energy.", "The lowest plasmon is taken as the first energy at which ε₁ rises through zero with an ε₂ under 2, or under 5 if that zero is sharp. The strongest peak of energy loss can lie far higher. Over 8 eV ε₁ often grazes zero, so the plasmon can be many eV wide, and another zero could have counted. Its energy hasn't been tested against measurement."], "structure": {"cell": {"a": 11.339}, "sites": [["Ni", "48g", 0.125, 0.3675, 0.8825], ["Ga", "16a", 0, 0, 0], ["Ga", "48f", 0.0119, 0, 0.25]], "relaxed_in": "r²SCAN", "starting_structure": "a measured one from the Crystallography Open Database"}, "values": {"unscreened_plasma_energy_of_free_electrons_eV": 3.5, "lowest_plasmon_eV": 15.28, "interband_onset_eV": null, "reflectance_percent": {"450 nm": 44, "550 nm": 45, "633 nm": 51, "650 nm": 53}, "permittivity_at_633_nm": {"ε1": -2.5, "ε2": 13}, "interband_ε2": {"0.5 eV": 89, "0.75 eV": 52, "1 eV": 29, "1.25 eV": 22, "1.5 eV": 22, "2 eV": 12, "3 eV": 10, "5 eV": 12}, "plasmonic_quality_−ε1/ε2_at_633_nm": 0.2, "colour_CIELAB": {"L*": 73, "a*": 3, "b*": 2, "C*": 4}, "sunlight_absorbed_by_an_opaque_piece_percent": 42, "daylight_through_a_10_nm_film_percent": 34, "absorption_of_a_small_sphere_in_water_um2_per_um3": {"400 to 700 nm": 19, "700 to 1350 nm": 6.1}, "mean_interband_ε2_from_800_to_2500_nm": 37}, "ground_state": {"method": "r²SCAN", "program": "dft", "energy_above_hull_meV_per_atom": 13, "magnetic_order": "none"}, "notes_on_the_results": {"notes": ["The mean ε₁ first rises through zero at 2.14 eV, but with an ε₂ of 12 that is too damped to count as a plasmon. The lowest zero that is sharp, or has little loss, is the plasmon at 15.28 eV.", "Up to 8 eV, the mean ε₂ of the transitions between bands has a local peak of 14 at 4.3 eV. It is already over 1 at 0.3 eV, the lowest energy that is looked at, so no onset is given. A clear window, in which it stays under 1 just above the plasmon, is looked for only where the plasmon lies under 5 eV.", "Between 0.5 and 5 eV, a small sphere of it in water absorbs with its most prominent peak at 3.24 eV, where its cross-section for each volume is 28 μm² per μm³ and ε is 1.9 + 9.0i. By 5 eV that cross-section has risen further, to 39. The sphere's plasmon needs ε₁ near −3.5 and a small ε₂."]}, "run_times": {"this_property": ["r²SCAN single point with independent-particle optics (56 atoms, 5×5×5 k-mesh, 772 bands, k·p interpolation between the k-points): 7.0 min on 16 vCPUs (Intel Xeon)."]}}